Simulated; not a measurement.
{"formula": "CoSn2", "space_group": "C2/m", "property": "relaxed structure and formation energy", "method": {"name": "r²SCAN", "program": "dft", "known_error": "On alloys and other crystals with few anions or none in our tests, it missed measured formation enthalpies by 0.05 eV per atom and volumes by 1.5% on average. Its competing phases and elements may have used any of our builds. Put on one zero, their energies agreed within 0.13 meV per atom in nine of ten, but about one magnetic run in fifty ended in another state."}, "notes": ["A learned potential took the relaxation's first steps, and DFT finished it. No distortion of lower symmetry was looked for, except any that an order of spins or orbitals brings, so the crystal may be unstable against one.", "The values with spin–orbit coupling rest on a further run, with no atom moved. All the others leave it out.", "The hull is built from a list of measured and predicted phases of these elements, in the same method. Most of those were relaxed by a learned potential and then loosely by DFT, which in a few left the potential's cell as it was.", "In our tests the cohesive energies of 22 transition metals missed by 0.4 eV per atom on average, and a compound carries its elements' errors in proportion.", "The states at the Fermi level are averaged over about 0.1 eV.", "A label such as Sn1 counts that element's sites, in the structure's order.", "The formation energy is relative to ferromagnetic fcc Co (lower in r²SCAN than its usual form) and grey Sn.", "r²SCAN puts the magnetic metals Cr, Fe and Co too low in energy beside many of their compounds, so one that has been made can seem unstable, most of all where that element is among its competing phases. In our tests, the formation energies of CoSb, Co₂P, Zr₂Co, HfCo₂, FeGe, FeSi and Cr₃Si lay about 0.1 to 0.2 eV per atom above measured ones, but those of Pt's alloys with Cr or Fe (CrPt₃, FePt, FePt₃ and Fe₃Pt) lay about as far below. r²SCAN puts grey tin, the reference for Sn, about 0.1 eV per atom too far below white tin, the metal (against the real difference in Mehl et al., arXiv:2010.07168). So a metal's formation energy can be about 0.1 eV too high for each Sn atom, as our fit to measured intermetallics also finds, with a wide scatter. That changes its energy above the hull only where elemental Sn is a competing phase."], "caution": "Some of these results are doubtful; see the notes after them.", "structure": {"cell": {"a": 12.57, "b": 4.038, "c": 4.934, "beta": 102.21}, "sites": [["Co", "4i", 0.2095, 0, 0.3397], ["Sn", "4i", 0.1744, 0, 0.8207], ["Sn", "4i", 0.4197, 0, 0.6909]], "relaxed_in": "r²SCAN", "before_relaxation": {"source": "a calculated one from the Alexandria database", "space_group": "C2/m", "cell": {"a": 12.578, "b": 4.034, "c": 4.997, "beta": 102.36}, "sites": [["Co", "4i", 0.2117, 0, 0.3418], ["Sn", "4i", 0.1696, 0, 0.8207], ["Sn", "4i", 0.4216, 0, 0.698]]}}, "values": {"formation_energy_eV_per_atom": 0.152, "energy_above_hull_meV_per_atom": 152, "cohesive_energy_eV_per_atom": 3.6, "band_gap_eV": 0.0, "states_at_fermi_level_per_eV_per_atom": 0.6, "unenhanced_sommerfeld_coefficient_mJ_per_K2_per_mol_of_atoms": 1.41, "density_g_per_cm3": 8.04, "volume_Å3_per_atom": 20.4, "magnetic_order": "none", "formation_energy_with_spin_orbit_eV_per_atom": 0.154, "band_gap_with_spin_orbit_eV": 0.0, "states_at_fermi_level_with_spin_orbit_per_eV_per_atom": 0.6, "dimensions_of_bonding": 3, "is_polar": false, "nearest_neighbours_Å": {"Co–Sn": 2.5}, "neighbours": {"Co": "7 Sn at 2.50 to 2.84 Å and 2 Co at 2.63 Å", "Sn1": "4 Co (1 at 2.50, 1 at 2.51 and 2 at 2.71 Å) and 5 Sn (2 at 3.07, 2 at 3.25 and 1 at 3.28 Å)", "Sn2": "3 Co (2 at 2.58 and 1 at 2.84 Å) and 5 Sn (1 at 3.04, 2 at 3.25 and 2 at 3.28 Å)"}, "lowest_mixture_of_other_formulas": [{"formula": "Sn", "share_of_atoms": 0.667}, {"formula": "Co", "share_of_atoms": 0.333}], "energy_above_that_mixture_meV_per_atom": 152}, "measured": ["Measured on CoSn2 (I4/mcm): volume 18.42 Å³/atom (diffraction)."], "notes_on_the_results": {"notes": ["Another structure of this formula, one built by analogy with a form of IrSn₂, in space group Fm-3m, lies 94 meV per atom below the crystal. That structure has a formation energy of 0.058 eV per atom and 19.2 Å³ per atom, and is listed with 3 atoms in its primitive cell. On its own mesh of k-points, that structure's gap is zero in r²SCAN.", "Another structure of this formula, a measured one (COD 1524261) in space group I4/mcm, lies 38 meV per atom below the crystal.", "No lower state came from starting with parallel or opposed spins. The first, coarse run had moments, which died in the relaxation."]}, "run_times": {"relaxation_and_ground_state": ["The learned potential PET-OMat, first guess at the structure, which DFT may not use (6 atoms): 10 s on 4 vCPUs (AMD EPYC).", "r²SCAN single point, 8 runs (6 atoms): from 14 s (280 k-points, light settings) to 52 s (280 k-points, spin-polarised, light settings) on 4 vCPUs (Intel Xeon), summing to 4.1 min.", "r²SCAN single point, 4 runs (12 atoms, spin-polarised, light settings): from 14 s (144 k-points) to 17 s (140 k-points) on 16 vCPUs (Intel Xeon), summing to 60 s.", "r²SCAN relaxation, 3 runs (6 atoms): from 18 s to 42 s (both of those: 324 k-points, spin-polarised, 7 steps) on 16 vCPUs, summing to 84 s.", "r²SCAN single point with band energies (6 atoms, 392 k-points, bands at 488 k-points): 14 s on 16 vCPUs (Intel Xeon).", "r²SCAN single point with density of states (6 atoms, 162 k-points, 1,296-point k-mesh for the density of states): 10 s on 16 vCPUs (Intel Xeon).", "r²SCAN+SOC single point with density of states (6 atoms, 162 k-points, 1,296-point k-mesh for the density of states): 31 s on 16 vCPUs (Intel Xeon).", "Together these used 70 vCPU-minutes."]}}